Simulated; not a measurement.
{"formula": "AgZrTeO6", "space_group": "C2/c", "property": "relaxed structure and formation energy", "method": {"name": "r²SCAN", "program": "dft", "known_error": "On oxides and halides in our tests, it missed measured formation enthalpies by 0.07 eV per atom and volumes by 1% on average. Its competing phases and elements may have used any of our builds. Put on one zero, their energies agreed within 0.13 meV per atom in nine of ten, but about one magnetic run in fifty ended in another state."}, "notes": ["A learned potential took the relaxation's first steps, and DFT finished it. No distortion of lower symmetry was looked for, except any that an order of spins or orbitals brings, so the crystal may be unstable against one.", "The values with spin–orbit coupling rest on a further run, with no atom moved and the spins started along c. All the others leave it out.", "The hull is built from a list of measured and predicted phases of these elements, in the same method. Most of those were relaxed by a learned potential and then loosely by DFT, which in a few left the potential's cell as it was.", "In our tests the cohesive energies of 22 transition metals missed by 0.4 eV per atom on average, and a compound carries its elements' errors in proportion.", "A label such as O1 counts that element's sites, in the structure's order.", "Our list of phases has no other structure of this formula, so none was compared.", "Its gap is called direct or indirect in the zone of the magnetic cell, which is twice as large as the crystal's primitive cell and folds its bands.", "r²SCAN can choose the wrong magnetic order, or give one to a crystal that really has none."], "caution": "Some of these results are doubtful; see the notes after them.", "structure": {"cell": {"a": 5.179, "b": 9.849, "c": 9.486, "beta": 91.47}, "sites": [["Ag", "4a", 0, 0, 0], ["Zr", "4e", 0, 0.2993, 0.25], ["Te", "4e", 0, 0.6226, 0.25], ["O", "8f", 0.1525, 0.4736, 0.3567], ["O", "8f", 0.1775, 0.2444, 0.86], ["O", "8f", 0.1983, 0.1405, 0.3674]], "relaxed_in": "r²SCAN", "before_relaxation": {"source": "a calculated one from the Alexandria database", "space_group": "P-31c", "cell": {"a": 5.482, "c": 9.499}, "sites": [["Ag", "2b", 0, 0, 0], ["Zr", "2c", "1/3", "2/3", 0.25], ["Te", "2d", "2/3", "1/3", 0.25], ["O", "12i", 0.0233, 0.3786, 0.638]]}}, "values": {"formation_energy_eV_per_atom": -1.645, "energy_above_hull_meV_per_atom": 87, "cohesive_energy_eV_per_atom": 4.74, "band_gap_eV": 0.64, "gap_is_direct": false, "least_direct_gap_eV": 0.72, "density_g_per_cm3": 5.8, "volume_Å3_per_atom": 13.44, "magnetic_order": "antiferromagnetic", "kind_of_order_is_decided_in_this_method": true, "net_moment_μB_per_formula_unit": 0.0, "formation_energy_with_spin_orbit_eV_per_atom": -1.638, "band_gap_with_spin_orbit_eV": 0.64, "dimensions_of_bonding": 3, "is_polar": false, "nearest_neighbours_Å": {"Te–O": 1.9, "Zr–O": 2.04, "Ag–O": 2.15}, "neighbours": {"Ag": "6 O (2 at 2.15, 2 at 2.24 and 2 at 2.91 Å) [2 more O at 3.28 Å]", "Zr": "6 O (2 at 2.04, 2 at 2.13 and 2 at 2.16 Å) [ZrO₆ octahedron, angles 73 to 103°]", "Te": "6 O (2 at 1.90, 2 at 1.94 and 2 at 1.95 Å) [TeO₆ octahedron, angles 82 to 95°]", "O1": "1 Te at 1.94 Å, 1 Zr at 2.13 Å and 1 Ag at 2.24 Å", "O2": "1 Te at 1.90 Å, 1 Zr at 2.04 Å (Te–O–Zr 105°) and 1 Ag at 2.91 Å", "O3": "1 Te at 1.95 Å, 1 Ag at 2.15 Å and 1 Zr at 2.16 Å"}, "shortest_distances_of_other_pairs_Å": {"Ag–Zr": 3.78}, "lowest_mixture_of_other_formulas": [{"formula": "Ag2TeO4", "space_group": "C2/c", "share_of_atoms": 0.389, "formation_energy_eV_per_atom": -0.679, "structure_is_from": "the Materials Project"}, {"formula": "ZrTeO5", "space_group": "C2/c", "share_of_atoms": 0.389, "formation_energy_eV_per_atom": -2.167, "structure_is_by_analogy": true}, {"formula": "ZrO2", "space_group": "P2_1/c", "share_of_atoms": 0.167, "formation_energy_eV_per_atom": -3.742, "structure_is_from": "the Materials Project"}, {"formula": "O2", "space_group": "C2/m", "share_of_atoms": 0.056, "formation_energy_eV_per_atom": -0.028, "structure_is_from": "the Materials Project"}], "energy_above_that_mixture_meV_per_atom": 87}, "notes_on_the_results": {"notes": ["The crystal's relaxation began in space group P-31c with 18 atoms in the primitive cell, and didn't keep that symmetry.", "Through its 6 O, Ag shares corners with 6 Zr and 6 Te. Through its 6 O, Zr shares edges with 3 Te, and corners with 6 Ag. Through its 6 O, Te shares edges with 3 Zr, and corners with 6 Ag.", "The formation energy is relative to fcc Ag, ω-Zr (lower in r²SCAN than its usual form), trigonal Te and O₂ molecules.", "Against the structure on which the magnetic orders were first compared, the lowest one's relaxation strains the crystal by up to 5.1% and shifts atoms by up to 0.53 Å.", "Without a U, the gap in r²SCAN of a compound with moments on an open d shell can be several times too narrow."]}, "run_times": {"relaxation_and_ground_state": ["The learned potential PET-MAD, first guess at the structure, which DFT may not use (18 atoms): 12 s on 4 vCPUs (AMD EPYC).", "r²SCAN single point, 8 runs (18 atoms): from 9 s (81 k-points, light settings) to 22 s (81 k-points, spin-polarised, light settings) on 4 vCPUs, summing to 2.0 min.", "r²SCAN single point, 22 runs (spin-polarised): from 7 s (18 atoms, 75 k-points, light settings) to 6.5 min (72 atoms, 192 k-points) on 16 vCPUs (AMD EPYC), summing to 23 min.", "r²SCAN relaxation, 4 runs (spin-polarised): from 15 s (18 atoms, 196 k-points, 6 steps) to 4.3 min (36 atoms, 384 k-points, 12 steps) on 16 vCPUs (AMD EPYC), summing to 13 min.", "r²SCAN single point with band energies, 4 runs (36 atoms, spin-polarised): from 24 s (24 k-points, bands at 17 k-points) to 2.9 min (384 k-points, bands at 121 k-points) on 16 vCPUs (AMD EPYC), summing to 8.2 min.", "r²SCAN+SOC single point with band energies (36 atoms, 24 k-points, bands at 17 k-points): 99 s on 16 vCPUs (AMD EPYC).", "Together these used 12 vCPU-hours."]}}